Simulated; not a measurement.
{"formula": "NaF", "space_group": "Fm-3m", "property": "the elastic constants, and the bulk, shear and Young's moduli", "method": {"name": "small strains, starting from the crystal as relaxed in AM05", "program": "VASP 6.6.1", "run_in": "AM05", "as_run": ["VASP strained the relaxed crystal, in AM05."], "in_general": "The cell is strained slightly along each independent direction, its atoms are relaxed, and the elastic constants are read from the stresses, in the ground state's own method and magnetic order. The moduli are Hill's means for a dense polycrystal at 0 K. They say how a perfect crystal gives at first, and nothing of when it yields or breaks. Our DFT code, VASP or ABINIT gives the forces and stresses, and our own scripts fit the constants to them. Outside our DFT code they also relax the atoms, and they correct VASP's stress for its cutoff."}, "notes": ["VASP strained the relaxed crystal, in AM05."], "structure": {"cell": {"a": 4.683}, "sites": [["Na", "4a", 0, 0, 0], ["F", "4b", 0.5, 0.5, 0.5]], "relaxed_in": "AM05", "starting_structure": "a measured one from the Crystallography Open Database"}, "values": {"bulk_modulus_in_GPa": 43, "shear_modulus_in_GPa": 30, "Young's_modulus_in_GPa": 73}, "notes_on_the_results": {"notes": ["Elastic constants in GPa (atoms relaxed under strains of about 1%): C₁₁ = 88.8, C₁₂ = 20.7, C₄₄ = 27.4.", "A polycrystal, by Hill's mean: bulk modulus 43.4 GPa, shear modulus 29.9 GPa, Young's modulus 72.9 GPa, Poisson's ratio 0.22."]}, "run_times": {"this_calculation": ["The learned potential PET-OMat, finite-difference Hessian to precondition DFT's relaxation, 2 runs (2 atoms): 1 s each on 4 vCPUs (AMD EPYC).", "VASP, AM05 relaxation in a fixed cell for the elastic constants, 2 runs (2 atoms, 9×9×9 k-mesh, 1 step): 12 s each on 16 vCPUs (AMD EPYC).", "Together these used 6.5 vCPU-minutes."]}}